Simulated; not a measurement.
{"formula": "ZrNiAg", "space_group": "P4/nmm", "property": "relaxed structure and formation energy", "method": {"name": "r²SCAN", "program": "dft", "known_error": "On alloys and other crystals with few anions or none in our tests, it missed measured formation enthalpies by 0.05 eV per atom and volumes by 1.5% on average. Its competing phases and elements may have used any of our builds. Put on one zero, their energies agreed within 0.13 meV per atom in nine of ten, but about one magnetic run in fifty ended in another state."}, "notes": ["A learned potential took the relaxation's first steps, and DFT finished it. No distortion of lower symmetry was looked for, except any that an order of spins or orbitals brings, so the crystal may be unstable against one.", "The hull is built from a list of measured and predicted phases of these elements, in the same method. Most of those were relaxed by a learned potential and then loosely by DFT, which in a few left the potential's cell as it was.", "In our tests the cohesive energies of 22 transition metals missed by 0.4 eV per atom on average, and a compound carries its elements' errors in proportion.", "The states at the Fermi level are averaged over about 0.1 eV.", "The formation energy is relative to ω-Zr (lower in r²SCAN than its usual form), ferromagnetic fcc Ni and fcc Ag.", "Our list of phases has no other structure of this formula, so none was compared."], "values": {"formation_energy_eV_per_atom": -0.241, "energy_above_hull_meV_per_atom": 63, "cohesive_energy_eV_per_atom": 4.65, "band_gap_eV": 0.0, "states_at_fermi_level_per_eV_per_atom": 0.35, "unenhanced_sommerfeld_coefficient_mJ_per_K2_per_mol_of_atoms": 0.82, "density_g_per_cm3": 8.6, "volume_Å3_per_atom": 16.59, "magnetic_order": "none", "dimensions_of_bonding": 3, "is_polar": false, "nearest_neighbours_Å": {"Zr–Ni": 2.56, "Ag–Ag": 2.82}, "neighbours": {"Zr": "5 Ni (1 at 2.56 and 4 at 2.67 Å), 5 Ag (4 at 2.94 and 1 at 3.15 Å) and 4 Zr at 3.42 Å", "Ni": "5 Zr (1 at 2.56 and 4 at 2.67 Å), 4 Ni at 2.80 Å and 1 Ag at 2.83 Å", "Ag": "4 Ag at 2.82 Å, 1 Ni at 2.83 Å and 5 Zr (4 at 2.94 and 1 at 3.15 Å)"}, "lowest_mixture_of_other_formulas": [{"formula": "ZrNi", "space_group": "Cmcm", "share_of_atoms": 0.667, "formation_energy_eV_per_atom": -0.456, "structure_is_from": "the Materials Project"}, {"formula": "Ag", "share_of_atoms": 0.333}], "energy_above_that_mixture_meV_per_atom": 63}, "structure": {"origin_choice": 2, "cell": {"a": 3.415, "c": 8.535}, "sites": [["Zr", "2c", 0.25, 0.25, 0.2169], ["Ni", "2c", 0.25, 0.25, 0.9167], ["Ag", "2c", 0.25, 0.25, 0.5857]], "relaxed_in": "r²SCAN", "before_relaxation": {"source": "a calculated one from the Alexandria database", "space_group": "P4/nmm", "origin_choice": 2, "cell": {"a": 3.444, "c": 8.64}, "sites": [["Zr", "2c", 0.25, 0.25, 0.2174], ["Ni", "2c", 0.25, 0.25, 0.9165], ["Ag", "2c", 0.25, 0.25, 0.5865]]}}, "notes_on_the_results": {"notes": ["No lower state came from starting with parallel spins."]}, "run_times": {"relaxation_and_ground_state": ["The learned potential PET-OMat, first guess at the structure, which DFT may not use (6 atoms): 10 s on 4 vCPUs (AMD EPYC).", "r²SCAN single point, 5 runs (6 atoms): from 5 s (300 k-points, light settings) to 12 s (800 k-points) on 4 vCPUs (AMD EPYC), summing to 45 s.", "r²SCAN relaxation (6 atoms, 384 k-points, 5 steps): 15 s on 4 vCPUs (AMD EPYC).", "r²SCAN single point with band energies (6 atoms, 432 k-points, bands at 205 k-points): 18 s on 4 vCPUs (AMD EPYC).", "Together these used 5.9 vCPU-minutes."]}}